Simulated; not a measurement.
{"formula": "Ag7SnTe6", "space_group": "R3", "property": "relaxed structure and formation energy", "method": {"name": "r²SCAN+rVV10", "program": "dft"}, "notes": ["A learned potential took the relaxation's first steps, and DFT finished it. No distortion of lower symmetry was looked for, except any that an order of spins or orbitals brings, so the crystal may be unstable against one.", "The values with spin–orbit coupling rest on a further run, with no atom moved. All the others leave it out.", "The hull is built from a list of measured and predicted phases of these elements, in the same method. Most of those were relaxed by a learned potential and then loosely by DFT, which in a few left the potential's cell as it was.", "In our tests the cohesive energies of 22 transition metals missed by 0.4 eV per atom on average, and a compound carries its elements' errors in proportion.", "The states at the Fermi level are averaged over about 0.1 eV.", "A label such as Ag1 counts that element's sites, in the structure's order.", "The formation energy is relative to fcc Ag, grey Sn and trigonal Te.", "Our list of phases has no other structure of this formula, so none was compared."], "values": {"formation_energy_eV_per_atom": -0.05, "energy_above_hull_meV_per_atom": 62, "cohesive_energy_eV_per_atom": 2.95, "band_gap_eV": 0.0, "states_at_fermi_level_per_eV_per_atom": 0.45, "unenhanced_sommerfeld_coefficient_mJ_per_K2_per_mol_of_atoms": 1.06, "density_g_per_cm3": 7.42, "volume_Å3_per_atom": 26.22, "magnetic_order": "none", "formation_energy_with_spin_orbit_eV_per_atom": -0.051, "band_gap_with_spin_orbit_eV": 0.0, "states_at_fermi_level_with_spin_orbit_per_eV_per_atom": 0.4, "dimensions_of_bonding": 3, "is_polar": true, "nearest_neighbours_Å": {"Ag–Te": 2.8, "Ag–Ag": 2.83, "Sn–Te": 3.02}, "neighbours": {"Ag1": "6 Te (3 at 2.97 and 3 at 3.00 Å) [AgTe₆ octahedron]", "Ag2": "3 Ag (1 at 2.83, 1 at 2.90 and 1 at 2.93 Å) and 4 Te (1 at 2.83, 2 at 2.84 and 1 at 2.93 Å) [AgTe₄ tetrahedron, angles 95 to 122°]", "Ag3": "4 Te at 2.80 to 2.90 Å and 3 Ag (1 at 2.83, 1 at 2.90 and 1 at 2.93 Å) [AgTe₄ tetrahedron, angles 96 to 121°]", "Sn": "6 Te (3 at 3.02 and 3 at 3.04 Å) [SnTe₆ octahedron, angles 87 to 93°]", "Te1": "5 Ag at 2.83 to 3.00 Å and 1 Sn at 3.02 Å", "Te2": "5 Ag at 2.80 to 2.97 Å and 1 Sn at 3.04 Å"}, "shortest_distances_of_other_pairs_Å": {"Ag–Sn": 3.87}, "lowest_mixture_of_other_formulas": [{"formula": "Ag2Te", "space_group": "P2_1/c", "share_of_atoms": 0.643, "formation_energy_eV_per_atom": -0.081, "structure_is_from": "the Materials Project"}, {"formula": "AgSnTe2", "space_group": "R-3m", "share_of_atoms": 0.286, "formation_energy_eV_per_atom": -0.208, "structure_is_by_analogy": true}, {"formula": "Te", "share_of_atoms": 0.071}], "energy_above_that_mixture_meV_per_atom": 62}, "structure": {"cell": {"a": 7.492, "c": 22.649}, "sites": [["Ag", "3a", 0, 0, 0], ["Ag", "9b", 0.0056, 0.322, 0.5322], ["Ag", "9b", 0.0084, 0.6805, 0.8018], ["Sn", "3a", 0, 0, 0.6665], ["Te", "9b", 0.0068, 0.6688, 0.9272], ["Te", "9b", 0.0045, 0.3311, 0.0735]], "relaxed_in": "r²SCAN+rVV10", "before_relaxation": {"source": "a calculated one from the Alexandria database", "space_group": "R3", "cell": {"a": 7.648, "c": 22.879}, "sites": [["Ag", "3a", 0, 0, 0], ["Ag", "9b", 0.0003, 0.3211, 0.5334], ["Ag", "9b", 0.0034, 0.6802, 0.8003], ["Sn", "3a", 0, 0, 0.6674], ["Te", "9b", 0.0016, 0.6715, 0.9259], ["Te", "9b", 0.0042, 0.3255, 0.0747]]}}, "notes_on_the_results": {"notes": ["Through its 6 Te, Ag1 shares edges with 6 Ag and 3 Sn, and corners with 12 Ag (Ag–Te–Ag 122 to 175°). Through their 4 Te, Ag2 and Ag3 each share edges with 4 Ag and 1 Sn, and corners with 8 Ag (Ag–Te–Ag 94 to 175°) and 2 Sn. Through its 6 Te, Sn shares edges with 9 Ag, and corners with 12 Ag.", "No lower state came from starting with parallel spins."], "on_the_method": {"known_error": "On compounds with a large volume per atom in our tests, it missed measured formation enthalpies by 0.06 eV per atom and volumes by 1.7% on average. Its competing phases and elements may have used any of our builds. Put on one zero, their energies agreed within 0.13 meV per atom in nine of ten, but about one magnetic run in fifty ended in another state."}}, "run_times": {"relaxation_and_ground_state": ["The learned potential PET-MAD, first guess at the structure, which DFT may not use (14 atoms): 11 s on 4 vCPUs (AMD EPYC).", "r²SCAN+rVV10 single point (14 atoms, 25 k-points, spin-polarised): 25 s on 4 vCPUs (AMD EPYC).", "r²SCAN+rVV10 single point, 4 runs (14 atoms): from 8 s (100 k-points, light settings) to 19 s (245 k-points) on 16 vCPUs (AMD EPYC), summing to 53 s.", "r²SCAN+rVV10 relaxation (14 atoms, 100 k-points, 6 steps): 17 s on 16 vCPUs (AMD EPYC).", "r²SCAN+rVV10 single point with band energies (14 atoms, 162 k-points, bands at 138 k-points): 39 s on 16 vCPUs (AMD EPYC).", "r²SCAN+rVV10 single point with density of states (14 atoms, 4×4×4 k-mesh, 8×8×8 k-mesh for the density of states): 20 s on 16 vCPUs (AMD EPYC).", "r²SCAN+rVV10+SOC single point with density of states (14 atoms, 4×4×4 k-mesh, 8×8×8 k-mesh for the density of states): 1.7 min on 16 vCPUs (AMD EPYC).", "Together these used 64 vCPU-minutes."]}}